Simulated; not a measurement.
{"fragment": "MoO(OH)Cl2", "formula": "MoHO2Cl2", "face": "Mo(110)", "about": "Part of a network of reactions for the thermal atomic layer deposition of Mo on itself. The slab was cut from the crystal at rev-vdW-DF2's lattice (a = 3.149 Å), and is 6.7 Å thick, with its lowest 50% of atoms held. In rev-vdW-DF2's tests of this slab with Cl, CO and an adatom, a finer k-mesh than the energies' moved an energy of adsorption by up to 0.03 eV (1.5%), a wider cell (where the site was the same) by 0.02 eV (0.8%), and more held layers by 0.02 eV (0.9%), where the percentages are of those energies' mean size. ", "method": "Plane-wave PAW DFT. rev-vdW-DF2 made the structures and vibrations, from starts that learned potentials proposed, and r²SCAN+rVV10, optB88-vdW and RPBE are single points on those structures. optB88-vdW is close kin to rev-vdW-DF2, so their agreement shows little, and RPBE has no dispersion, so it binds large fragments too weakly. A star marks what is adsorbed. Each fragment is alone in its cell on a clean face, where a film that grows is crowded and rough. Energies are electronic, with no zero-point energy unless they say so. The slab is Mo64, with its lowest 32 atoms held, in a cell of 1.12 nm² by 22.5 Å, with a dipole correction. Its k-mesh is 2×2 shifted for structures and 3×3 for energies, which are extrapolated from a Gaussian smearing of 0.2 eV. Each energy had a search for lower electronic states. rev-vdW-DF2's also tested for a magnet, and the other methods have spin only where it found one. Free molecules and solids were relaxed in rev-vdW-DF2 too, in cells and meshes of their own, and each method has one cutoff for them and the slab. Atoms count as bonded within 1.22 times the sum of their covalent radii plus 0.1 Å, and hollows of different stacking aren't told apart. Wavenumbers are with the slab held still, so by the reduced mass the stretch of a bond to one of its atoms is too low, by up to about half where that atom is much the lighter.", "search": "The learned potential PET-MAD relaxed 64 starts, which were made by docking it at random sites. It then tried 32 changes to the lowest. Another learned potential relaxed 96 more starts. DFT relaxed 5 of the proposed structures.", "known_errors": ["Against 9 binding energies of H, O and small molecules on Ru, Rh and Ir, derived from measurements, the mean absolute error was 0.33 eV (29% of the mean size) in rev-vdW-DF2, 0.49 (43%) in r²SCAN+rVV10, 0.33 (29%) in optB88-vdW and 0.29 (25%) in RPBE. In rev-vdW-DF2, all of them were too strong. RPBE's error is mostly that of NH₃ and two alkanes, which it binds too weakly or not at all. In rev-vdW-DF2, 7 differences between them of over 0.2 eV (0.61 on average) were 25% off, and 100% had the right sign. So rev-vdW-DF2 missed our pass mark (0.2 eV and 25%, with differences under 50% off and 85% right in sign). Trends between faces are barely tested. No measured case had a halogen, a precursor or a large ligand, or was on Mo or a compound.", "In all 26 whole reactions that were checked against tabulated enthalpies (of metal halides, carbonyls and RuO₄), all four methods put the way from the gaseous precursor to the film too far uphill, by a mean 1.6 to 1.9 eV a molecule (47% to 57% of the mean size). Their spread doesn't show this error, and how it's shared among the steps is unknown.", "A random 75 early fragments were searched again, about three times as hard and from another seed. In rev-vdW-DF2 that found a state over 0.1 eV lower (3% of a mean formation energy) in 6 of them, by at most 0.8 eV. The larger ones among them had had about 50 to 65 starts on PET-MAD, where later ones have 112."], "first_starts_that_became_something_else_on_PET-MAD": {"MoO(OH)Cl* + Cl*": 15, "MoO(OH)* + 2 Cl*": 11, "MoOCl* + OH* + Cl*": 1, "MoOCl2* + OH*": 1, "others": 1}, "formation_energy_eV": {"reaction": "Mo(solid) + 2 HCl(g) + 2 H2O(g) → MoO(OH)Cl2* + 2.5 H2(g)", "rev-vdW-DF2": -5.16, "r²SCAN+rVV10": -5.63, "optB88-vdW": -5.44, "RPBE": -3.18, "range": "2.45 eV, 50% of their mean size (0.47 eV without RPBE)", "signs": "agree"}, "in_rev-vdW-DF2": {"bonded": "Mo to 4 Mo; Cl to 3 Mo; Cl to 2 Mo; O to 2 Mo; O to 3 Mo", "bonds_to_the_slab_Å": {"Mo1–Mo(s)": [2.39, 2.61, 2.7, 3.46], "Cl2–Mo(s)": [2.67, 2.71, 2.76], "Cl3–Mo(s)": [2.64, 2.69], "O4–Mo(s)": [2.22, 2.25], "O6–Mo(s)": [2.1, 2.14, 2.19]}, "own_bonds_Å": {"Mo1–Cl2": 2.57, "Mo1–Cl3": 2.57, "Mo1–O4": 2.11, "O4–H5": 0.97, "Mo1–O6": 2.15}, "bader_charge_e": -2.09, "bader_charges_e": {"Mo1": 0.88, "Cl2": -0.62, "Cl3": -0.61, "O4": -1.2, "H5": 0.57, "O6": -1.11}, "work_function_eV": {"clean": 4.84, "with_it": 4.27}, "d_band_centre_of_the_bonded_atoms_when_clean_eV": -0.21, "largest_move_of_a_slab_atom_Å": 0.15, "wavenumbers_cm-1": "77 93 110 119 152 158 213 224 225 245 317 343 357 443 453 480 729 3599", "poses_and_their_eV_above_it_on_the_structures_mesh": [["Mo to 4 Mo; Cl to 3 Mo; Cl to 2 Mo; O to 2 Mo; O to 3 Mo", 0.0], ["Mo to 3 Mo; Cl to 1 Mo; Cl to 2 Mo; O to 2 Mo; O to 3 Mo", 0.04], ["Mo to 4 Mo; Cl to 3 Mo; Cl to 1 Mo; O to 1 Mo (×2)", 0.09], ["Mo to 3 Mo; Cl to 2 Mo; Cl to 3 Mo; O to 2 Mo (×2)", 0.35], ["Mo to 3 Mo; Cl to 1 Mo; Cl to 3 Mo; O to 2 Mo (×2)", 0.36]], "structure_Å": "Mo1 0.00 0.00 1.92; Cl2 2.55 -0.21 2.17; Cl3 -0.01 2.53 2.35; O4 -2.10 0.11 1.86; H5 -2.75 -0.14 2.54; O6 -0.23 -2.08 1.44; Mo(s) 1.21 -1.35 0.04; Mo(s) 0.28 1.38 -0.01; Mo(s) -1.61 -1.21 0.11; Mo(s) -2.60 1.33 0.06; Mo(s) 3.86 -1.30 0.07; Mo(s) 3.02 1.31 0.02; Mo(s) -0.67 3.87 0.11; Mo(s) -0.63 -3.78 0.11"}, "run_times": ["a search for a fragment's poses with the learned potential PET-MAD (70 atoms): 189 s on 16 vCPUs (AMD EPYC).", "relaxations with a learned potential, and not DFT (70 atoms): 13 s on one shared H100.", "rev-vdW-DF2 relaxation of a slab, 6 runs (64 to 70 atoms): 29 to 116 s each on 16 vCPUs (AMD EPYC).", "rev-vdW-DF2 single point on a slab, with a search for lower electronic states, 4 runs (64 to 70 atoms): 19 to 242 s each on 16 vCPUs (AMD EPYC).", "r²SCAN+rVV10 single point on a slab, with a search for lower electronic states, 2 runs (64 to 70 atoms): 111 to 123 s each on 16 vCPUs (AMD EPYC).", "optB88-vdW single point on a slab, with a search for lower electronic states, 2 runs (64 to 70 atoms): 37 s each on 16 vCPUs (AMD EPYC).", "RPBE single point on a slab, with a search for lower electronic states, 2 runs (64 to 70 atoms): 31 to 32 s each on 16 vCPUs (AMD EPYC).", "rev-vdW-DF2 force constants of an adsorbate by finite differences in the DFT code (70 atoms): 382 s on 16 vCPUs (AMD EPYC)."]}